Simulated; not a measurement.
{"formula": "YCrO4F", "space_group": "C2/m", "property": "infrared spectrum", "method": {"name": "r²SCAN, from the harmonic vibrations at Γ and the Born charges", "program": "dft", "known_error": "In our tests of r²SCAN on 200 measured infrared and Raman lines of 41 crystals, half of the frequencies were within 1.6% and nine in ten within 7%, soft ones worst, but no intensity was compared with a measurement."}, "notes": ["By symmetry, the optical modes are 13Ag + 8Bg, seen in Raman spectra alone; and 7Au + 11Bu, seen in infrared spectra alone.", "Only a few kinds of bond are examined in naming a mode's motion, so it may also stretch others.", "The lines are at their harmonic, transverse frequencies. Stability away from Γ wasn't calculated. Intensities are areas, averaged over directions and for a mole of the formula as it's written. A relative one has the largest as 100, and is null where symmetry forbids the line. Brackets give the direction of the field that is absorbed. Only the main shares of the kinetic energy are given.", "The remaining notes are on the crystal's structure and ground state.", "In a chromate or an alkali metal's vanadate, the gap in r²SCAN can be too wide, as four were by 15 to 23% in our tests."], "values": {"infrared_active_lines": 18, "strongest_line_cm-1": 837, "its_intensity_km_per_mol": 1329, "total_intensity_km_per_mol": 4979, "highest_polar_longitudinal_frequency_cm-1": 1080, "lines": [{"frequency_cm-1": 57, "symmetry": "Bg", "relative_intensity": null, "raman_active": true, "kinetic_energy": "F 77%, O 17%"}, {"frequency_cm-1": 64, "symmetry": "Au (∥ b)", "relative_intensity": 0, "raman_active": false, "kinetic_energy": "O 76%, F 20%", "motion": "turns CrO₄ groups"}, {"frequency_cm-1": 96, "symmetry": "Bg", "relative_intensity": null, "raman_active": true, "kinetic_energy": "O 57%, Cr 27%", "motion": "shifts CrO₄ groups"}, {"frequency_cm-1": 99, "symmetry": "Ag", "relative_intensity": null, "raman_active": true, "kinetic_energy": "O 62%, Y 30%", "motion": "turns CrO₄ groups"}, {"frequency_cm-1": 120, "symmetry": "Bg", "relative_intensity": null, "raman_active": true, "kinetic_energy": "O 79%, Y 19%", "motion": "turns CrO₄ groups"}, {"frequency_cm-1": 138, "symmetry": "Ag", "relative_intensity": null, "raman_active": true, "kinetic_energy": "Y 46%, O 42%"}, {"frequency_cm-1": 144, "symmetry": "Au (∥ b)", "relative_intensity": 2, "raman_active": false, "kinetic_energy": "O 76%", "motion": "turns CrO₄ groups"}, {"frequency_cm-1": 148, "symmetry": "Ag", "relative_intensity": null, "raman_active": true, "kinetic_energy": "O 46%, Cr 39%", "motion": "shifts CrO₄ groups"}, {"frequency_cm-1": 158, "symmetry": "Bg", "relative_intensity": null, "raman_active": true, "kinetic_energy": "O 48%, Y 36%, F 16%"}, {"frequency_cm-1": 171, "symmetry": "Bu (⊥ b)", "relative_intensity": 15, "raman_active": false, "kinetic_energy": "Y 35%, O 35%, Cr 15%", "motion": "stretches Y–O"}, {"frequency_cm-1": 180, "symmetry": "Bu (⊥ b)", "relative_intensity": 16, "raman_active": false, "kinetic_energy": "Y 51%, O 27%, Cr 21%"}, {"frequency_cm-1": 182, "symmetry": "Au (∥ b)", "relative_intensity": 13, "raman_active": false, "kinetic_energy": "F 57%, Y 26%, O 16%"}, {"frequency_cm-1": 203, "symmetry": "Bu (⊥ b)", "relative_intensity": 0, "raman_active": false, "kinetic_energy": "O 95%", "motion": "turns CrO₄ groups"}, {"frequency_cm-1": 218, "symmetry": "Ag", "relative_intensity": null, "raman_active": true, "kinetic_energy": "O 48%, Cr 35%, Y 15%", "motion": "shifts CrO₄ groups"}, {"frequency_cm-1": 232, "symmetry": "Ag", "relative_intensity": null, "raman_active": true, "kinetic_energy": "Y 81%"}, {"frequency_cm-1": 259, "symmetry": "Bg", "relative_intensity": null, "raman_active": true, "kinetic_energy": "O 52%, Y 27%, Cr 19%", "motion": "stretches Y–O"}, {"frequency_cm-1": 261, "symmetry": "Au (∥ b)", "relative_intensity": 11, "raman_active": false, "kinetic_energy": "O 62%, Y 26%", "motion": "stretches Y–O"}, {"frequency_cm-1": 319, "symmetry": "Bu (⊥ b)", "relative_intensity": 21, "raman_active": false, "kinetic_energy": "F 64%, Y 21%", "motion": "stretches Y–F"}, {"frequency_cm-1": 333, "symmetry": "Bg", "relative_intensity": null, "raman_active": true, "kinetic_energy": "O 99%", "motion": "bends CrO₄ groups"}, {"frequency_cm-1": 334, "symmetry": "Ag", "relative_intensity": null, "raman_active": true, "kinetic_energy": "F 74%, O 18%", "motion": "stretches Y–F"}, {"frequency_cm-1": 336, "symmetry": "Au (∥ b)", "relative_intensity": 0, "raman_active": false, "kinetic_energy": "O 90%", "motion": "bends CrO₄ groups"}, {"frequency_cm-1": 361, "symmetry": "Au (∥ b)", "relative_intensity": 0, "raman_active": false, "kinetic_energy": "O 85%", "motion": "bends CrO₄ groups"}, {"frequency_cm-1": 362, "symmetry": "Bu (⊥ b)", "relative_intensity": 6, "raman_active": false, "kinetic_energy": "O 78%", "motion": "bends CrO₄ groups"}, {"frequency_cm-1": 366, "symmetry": "Ag", "relative_intensity": null, "raman_active": true, "kinetic_energy": "O 83%", "motion": "bends CrO₄ groups"}, {"frequency_cm-1": 380, "symmetry": "Bu (⊥ b)", "relative_intensity": 17, "raman_active": false, "kinetic_energy": "F 66%, O 22%", "motion": "stretches Y–F"}, {"frequency_cm-1": 395, "symmetry": "Ag", "relative_intensity": null, "raman_active": true, "kinetic_energy": "O 75%, F 18%", "motion": "bends CrO₄ groups"}, {"frequency_cm-1": 397, "symmetry": "Bg", "relative_intensity": null, "raman_active": true, "kinetic_energy": "O 78%, Cr 22%", "motion": "bends CrO₄ groups"}, {"frequency_cm-1": 397, "symmetry": "Bu (⊥ b)", "relative_intensity": 1, "raman_active": false, "kinetic_energy": "O 75%, Cr 21%", "motion": "bends CrO₄ groups"}, {"frequency_cm-1": 425, "symmetry": "Ag", "relative_intensity": null, "raman_active": true, "kinetic_energy": "F 88%", "motion": "stretches Y–F"}, {"frequency_cm-1": 455, "symmetry": "Ag", "relative_intensity": null, "raman_active": true, "kinetic_energy": "O 78%, Cr 18%", "motion": "bends CrO₄ groups"}, {"frequency_cm-1": 478, "symmetry": "Bu (⊥ b)", "relative_intensity": 9, "raman_active": false, "kinetic_energy": "O 65%, Cr 17%, F 16%", "motion": "bends CrO₄ groups"}, {"frequency_cm-1": 837, "symmetry": "Au (∥ b)", "relative_intensity": 100, "raman_active": false, "kinetic_energy": "O 66%, Cr 34%", "motion": "stretches Cr–O antisymmetrically"}, {"frequency_cm-1": 890, "symmetry": "Bg", "relative_intensity": null, "raman_active": true, "kinetic_energy": "O 70%, Cr 30%", "motion": "stretches Cr–O antisymmetrically"}, {"frequency_cm-1": 891, "symmetry": "Bu (⊥ b)", "relative_intensity": 59, "raman_active": false, "kinetic_energy": "O 77%, Cr 22%", "motion": "stretches Cr–O"}, {"frequency_cm-1": 919, "symmetry": "Ag", "relative_intensity": null, "raman_active": true, "kinetic_energy": "O 76%, Cr 23%", "motion": "stretches Cr–O"}, {"frequency_cm-1": 967, "symmetry": "Ag", "relative_intensity": null, "raman_active": true, "kinetic_energy": "O 79%, Cr 20%", "motion": "stretches Cr–O"}, {"frequency_cm-1": 977, "symmetry": "Bu (⊥ b)", "relative_intensity": 34, "raman_active": false, "kinetic_energy": "O 88%", "motion": "stretches Cr–O"}, {"frequency_cm-1": 988, "symmetry": "Ag", "relative_intensity": null, "raman_active": true, "kinetic_energy": "O 77%, Cr 23%", "motion": "stretches Cr–O"}, {"frequency_cm-1": 1009, "symmetry": "Bu (⊥ b)", "relative_intensity": 69, "raman_active": false, "kinetic_energy": "O 69%, Cr 30%", "motion": "stretches Cr–O antisymmetrically"}]}, "structure": {"cell": {"a": 9.204, "b": 7.156, "c": 6.625, "beta": 106.63}, "sites": [["Y", "4i", 0.2046, 0, 0.1053], ["Cr", "4i", 0.3499, 0, 0.7225], ["O", "4i", 0.2594, 0, 0.476], ["O", "4i", 0.4697, 0, 0.2462], ["O", "8j", 0.1983, 0.3185, 0.153], ["F", "4i", 0.0143, 0, 0.8197]], "relaxed_in": "r²SCAN", "starting_structure": "a calculated one from the Alexandria database"}, "ground_state": {"method": "r²SCAN", "program": "dft", "energy_above_hull_meV_per_atom": 4, "magnetic_order": "none"}, "notes_on_the_results": {"notes": ["The Born charges, as means over directions and each element's atoms, are 4.50 for Y, 3.37 for Cr, −1.63 for O and −1.34 for F. A line's dipole needn't follow from the mean Born charges, since their principal values run from −3.71 to −0.43 for O and from −2.15 to −0.82 for F."]}, "run_times": {"this_property": ["r²SCAN DFPT Γ-point phonons, permittivity and Born charges with their ground state (14 atoms, 75 k-points, further k-points of its own for the field's response): 5 s on one H100 GPU."]}}